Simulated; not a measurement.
{"formula": "CoSb2O3Br2", "space_group": "P-1", "property": "magnetic ground state among collinear orders", "method": {"name": "r²SCAN+U+rVV10 (U = 2.3 eV on Co)", "program": "dft", "known_error": "On oxides and halides with a U in our tests, it told rightly whether a magnet has a net moment or is an antiferromagnet in 158 of 184, missed measured ordered moments by 0.3 μB on average, and gave an order to 10 of 11 that really have none. Its competing phases and elements may have used one too. Put on one zero, their energies agreed within 0.13 meV per atom in nine of ten, but about one magnetic run in fifty ended in another state."}, "notes": ["The moments are spins alone, and a site's is that within a sphere whose radius is about 0.4 of its atom's shortest bond.", "A label such as O3 counts that element's sites, in the structure's order.", "The values with spin–orbit coupling rest on a further run, with no atom moved and the spins started along c. All the others leave it out.", "In our tests on oxides, the gap in r²SCAN with a U missed measured ones by 0.5 eV on average, and was about as often too wide as too narrow."], "caution": "Some of these results are doubtful; see the notes after them.", "values": {"magnetic_order": "antiferromagnetic", "kind_of_order_is_decided_in_this_method": true, "net_moment_μB_per_formula_unit": 0.0, "site_moments_μB": {"Co": [2.55, -2.55], "O3": [0.04, -0.04], "Br1": [0.03, -0.03]}, "with_spin_orbit": {"sizes_of_spin_moments_μB": {"Co": 2.55}}, "without_it_on_the_same_k_points": {"sizes_of_spin_moments_μB": {"Co": 2.55}}, "list_of_orders": [{"order": "the ground state's order (spins opposed in all of the Co–Co pairs at 3.37 Å, all at 4.65 Å, none at 5.28 Å and all at 7.84 Å)", "energy_meV_per_magnetic_atom": -4.4}, {"order": "spins opposed in all of the Co–Co pairs at 3.37 Å, all at 4.65 Å, none at 5.28 Å and none at 7.84 Å", "energy_meV_per_magnetic_atom": -3.9}, {"order": "spins opposed in all of the Co–Co pairs at 3.37 Å, none at 4.65 Å, all at 5.28 Å and none at 7.84 Å", "energy_meV_per_magnetic_atom": -3.7}, {"order": "spins opposed in all of the Co–Co pairs at 3.37 Å, none at 4.65 Å, none at 5.28 Å and all at 7.84 Å", "energy_meV_per_magnetic_atom": -3.2}, {"order": "parallel spins", "energy_meV_per_magnetic_atom": 0}]}, "structure": {"cell": {"a": 5.28, "b": 8.001, "c": 7.845, "alpha": 88.71, "beta": 80.69, "gamma": 82.48}, "sites": [["Co", "2i", 0.0225, 0.288, 0.4846], ["Sb", "2i", 0.3988, 0.9735, 0.7002], ["Sb", "2i", 0.4284, 0.5273, 0.7086], ["O", "2i", 0.2653, 0.471, 0.4866], ["O", "2i", 0.2767, 0.7589, 0.6386], ["O", "2i", 0.2847, 0.0837, 0.4834], ["Br", "2i", 0.1519, 0.7809, 0.2055], ["Br", "2i", 0.2485, 0.297, 0.1309]], "relaxed_in": "r²SCAN+U+rVV10 (U = 2.3 eV on Co)", "starting_structure": "a calculated one from the Materials Project"}, "ground_state": {"method": "r²SCAN+U+rVV10", "program": "dft", "energy_above_hull_meV_per_atom": 0}, "notes_on_the_results": {"notes": ["By their coarse meshes of k-points, the list's energies can be several meV off.", "Spins are opposed in all of the Co–Co pairs at 3.38 Å and in all at 4.64 Å.", "This is the lowest state found from 22 collinear starts. The list's distances and energies, per Co, are from rougher runs with fewer k-points, on the structure relaxed from parallel spins. With the two compared states relaxed and with the full k-points, this state lies 4.5 meV per Co below parallel spins. The list leaves out further states, from −3.2 up.", "The electrons with a U may settle in several states, and this is the lowest that a search found in this cell."]}}